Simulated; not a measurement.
{"formula": "BaCrO4", "space_group": "Pnma", "property": "the gap's shift by zero-point motion and by warming, and its slope", "method": {"name": "the gap with temperature, starting from the crystal as relaxed in r²SCAN", "program": "VASP 6.6.1; our DFT code; the learned potential PET-OMAD; the learned potential PET-MAD", "settings": {"functional": "r2SCAN"}, "run_in": "r²SCAN", "in_general": "Second-order perturbation theory (Allen, Heine and Cardona, non-adiabatic) shifts the ground state's band edges by PBEsol's or r²SCAN's harmonic phonons, corrected for long polar waves. Thermal expansion comes from a learned potential, which relaxes the crystal itself, and its effect from the ground state's method. Anharmonicity, spin–orbit coupling and excitons are omitted. PBE's zero-point shifts mostly lie within 25% of measured ones (Miglio and others, 2020), and slopes are usually too gentle. A run that names no functional takes r²SCAN where the tool allows that for the crystal, and otherwise PBEsol. In our tests on 15 crystals, r²SCAN's zero-point shifts were 40% over measured ones at the median. PBEsol's shifts are ABINIT's or Quantum ESPRESSO 7.5's, with our own pseudopotentials. r²SCAN's are VASP's, from displaced supercells. Our scripts join the sums and work out α, the expansion, supercells' force constants and, outside ABINIT, the longest waves."}, "values": {"zero-point_shift_of_the_gap_with_r²SCAN's_phonons_in_meV": null, "shift_of_the_gap_at_300_K_from_the_static_crystal's_with_r²SCAN's_phonons_in_meV": null, "change_of_the_gap_with_temperature_near_300_K_with_r²SCAN's_phonons_in_meV/K": null, "change_of_the_gap_with_temperature_near_300_K_at_a_fixed_lattice_with_r²SCAN's_phonons_in_meV/K": null, "zero-point_shift_of_the_gap_at_a_fixed_lattice_with_r²SCAN's_phonons_in_meV": null, "shift_of_the_gap_at_300_K_at_a_fixed_lattice_with_r²SCAN's_phonons_in_meV": null, "band_gap_at_300_K_with_r²SCAN's_phonons_in_eV": null, "Fröhlich_coupling_α_of_the_more_strongly_coupled_carrier_with_r²SCAN's_phonons": null}, "structure": {"cell": {"a": 9.102, "b": 5.534, "c": 7.337}, "sites": [["Ba", "4c", 0.1836, 0.25, 0.1556], ["Cr", "4c", 0.058, 0.25, 0.6939], ["O", "4c", 0.1822, 0.25, 0.5334], ["O", "4c", 0.3907, 0.25, 0.8856], ["O", "8d", 0.0816, 0.0091, 0.8222]], "relaxed_in": "r²SCAN", "starting_structure": "a calculated one from the Materials Project"}, "notes_on_the_results": {"notes": ["The gap with temperature, by the non-adiabatic theory of Allen, Heine and Cardona in VASP, with r²SCAN's electrons and harmonic phonons in the ground state's own cell: no result. In r²SCAN it has an imaginary phonon, of 5i meV, at Γ, so there are no harmonic vibrations to average over. So soft a mode depends on the functional and the meshes, and needn't mean that the crystal distorts."]}, "run_times": {"this_calculation": ["Our DFT code, r²SCAN single point (24 atoms, 24 k-points): 10 s on 4 vCPUs (AMD EPYC).", "Our DFT code, r²SCAN DFPT permittivity and Born charges with their ground state (24 atoms, 24 k-points): 84 s on 16 vCPUs (AMD EPYC).", "The learned potential PET-OMAD, relaxation, and quasi-harmonic phonons in supercells (24-atom unit cell): 6.5 min on 4 vCPUs (AMD EPYC).", "The learned potential PET-MAD, relaxation, and quasi-harmonic phonons in supercells (24-atom unit cell): 8.9 min on 4 vCPUs (AMD EPYC)."]}}